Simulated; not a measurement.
{"formula": "Sr2Sn3O8", "space_group": "P6_3mc", "property": "relaxed structure and formation energy", "method": {"name": "r²SCAN", "program": "dft", "known_error": "On oxides and halides in our tests, it missed measured formation enthalpies by 0.07 eV per atom and volumes by 1% on average. Its competing phases and elements may have used any of our builds. Put on one zero, their energies agreed within 0.13 meV per atom in nine of ten, but about one magnetic run in fifty ended in another state."}, "notes": ["A learned potential took the relaxation's first steps, and DFT finished it. No distortion of lower symmetry was looked for, except any that an order of spins or orbitals brings, so the crystal may be unstable against one.", "The values with spin–orbit coupling rest on a further run, with no atom moved. All the others leave it out.", "The hull is built from a list of measured and predicted phases of these elements, in the same method. Most of those were relaxed by a learned potential and then loosely by DFT, which in a few left the potential's cell as it was.", "A label such as Sr1 counts that element's sites, in the structure's order.", "The formation energy is relative to fcc Sr (ferromagnetic in r²SCAN, unlike the real metal; the moments lower that metal by about 8 meV per Sr atom), grey Sn and O₂ molecules.", "The gap in r²SCAN is typically 20 to 30% too narrow, by our tests."], "values": {"formation_energy_eV_per_atom": -2.215, "energy_above_hull_meV_per_atom": 126, "cohesive_energy_eV_per_atom": 4.99, "band_gap_eV": 2.57, "gap_is_direct": false, "least_direct_gap_eV": 2.66, "density_g_per_cm3": 5.43, "volume_Å3_per_atom": 15.51, "magnetic_order": "none", "formation_energy_with_spin_orbit_eV_per_atom": -2.209, "band_gap_with_spin_orbit_eV": 2.57, "least_direct_gap_with_spin_orbit_eV": 2.67, "dimensions_of_bonding": 3, "is_polar": true, "nearest_neighbours_Å": {"Sn–O": 2.05, "Sr–O": 2.32}, "neighbours": {"Sr1": "4 O (3 at 2.32 and 1 at 2.46 Å) [SrO₄ tetrahedron, angles 105 to 113°]", "Sr2": "6 O (3 at 2.43 and 3 at 2.62 Å)", "Sn": "6 O at 2.05 to 2.19 Å [SnO₆ octahedron, angles 80 to 100°]", "O1": "3 Sn at 2.14 Å", "O2": "3 Sn at 2.19 Å and 1 Sr at 2.46 Å", "O3": "2 Sn at 2.05 Å (101° apart) and 1 Sr at 2.43 Å", "O4": "2 Sn at 2.08 Å (103° apart) and 2 Sr at 2.32 and 2.62 Å"}, "shortest_distances_of_other_pairs_Å": {"Sn–Sn": 3.17, "Sr–Sn": 3.72, "Sr–Sr": 3.89}, "lowest_mixture_of_other_formulas": [{"formula": "SrSnO3", "space_group": "Pnma", "share_of_atoms": 0.769, "formation_energy_eV_per_atom": -2.482, "structure_is_from": "the Materials Project"}, {"formula": "SnO2", "space_group": "P4_2/mnm", "share_of_atoms": 0.231, "formation_energy_eV_per_atom": -1.869, "structure_is_from": "the Materials Project"}], "energy_above_that_mixture_meV_per_atom": 126}, "structure": {"cell": {"a": 6.429, "c": 11.265}, "sites": [["Sr", "2b", "1/3", "2/3", 0], ["Sr", "2b", "1/3", "2/3", 0.3971], ["Sn", "6c", 0.1644, 0.8356, 0.6816], ["O", "2a", 0, 0, 0.083], ["O", "2b", "1/3", "2/3", 0.7815], ["O", "6c", 0.1568, 0.8432, 0.2706], ["O", "6c", 0.4758, 0.5242, 0.5818]], "relaxed_in": "r²SCAN", "before_relaxation": {"source": "a calculated one from the Alexandria database", "space_group": "P6_3mc", "cell": {"a": 6.522, "c": 11.344}, "sites": [["Sr", "2b", "1/3", "2/3", 0], ["Sr", "2b", "1/3", "2/3", 0.3939], ["Sn", "6c", 0.1642, 0.8358, 0.6793], ["O", "2a", 0, 0, 0.0797], ["O", "2b", "1/3", "2/3", 0.7807], ["O", "6c", 0.1574, 0.8426, 0.2684], ["O", "6c", 0.4756, 0.5244, 0.5781]]}}, "notes_on_the_results": {"notes": ["Through its 4 O, Sr1 shares corners with 3 Sr (Sr–O–Sr 104°) and 9 Sn. Through its 6 O, Sr2 shares edges with 3 Sn, and corners with 3 Sr (Sr–O–Sr 104°) and 6 Sn. Through its 6 O, Sn shares edges with 1 Sr and 4 Sn, and corners with 5 Sr.", "Another structure of this formula, one built by analogy in space group C2/m, lies 106 meV per atom below the crystal. That structure has a formation energy of −2.321 eV per atom and 14.9 Å³ per atom, and is listed with 13 atoms in its primitive cell. On its own mesh of k-points, that structure's gap is 3.1 eV in r²SCAN.", "The relaxed crystal is itself among the listed phases, one built by analogy.", "No moments survive from a start with parallel spins.", "The band gap is indirect, from a point near k = (0.29, 0.24, 0) to Γ. The least direct gap lies at Γ. Here k is in the reciprocal axes of the conventional cell."]}, "run_times": {"relaxation_and_ground_state": ["The learned potential PET-MAD, first guess at the structure, which DFT may not use (26 atoms): 12 s on 4 vCPUs (Intel Xeon).", "r²SCAN single point, 2 runs (26 atoms): 20 s (32 k-points, spin-polarised) and 27 s (144 k-points) on 4 vCPUs.", "r²SCAN relaxation (26 atoms, 32 k-points, 5 steps): 22 s on 4 vCPUs (Intel Xeon 6975P-C).", "r²SCAN single point with band energies, 2 runs (26 atoms, 32 k-points): 42 s (bands at 15 k-points) and 51 s (bands at 40 k-points) on 4 vCPUs (Intel Xeon).", "r²SCAN single point (26 atoms, 18 k-points): 9 s on 4 vCPUs (AMD EPYC 9R45).", "r²SCAN+SOC single point with band energies (26 atoms, 18 k-points, bands at 8 k-points): 95 s on 4 vCPUs (Intel Xeon Platinum 8488C).", "Together these used 19 vCPU-minutes."]}}